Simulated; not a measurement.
{"formula": "Ga2SnSe4", "space_group": "Cccm", "property": "Seebeck coefficient against doping and temperature", "of": {"carriers": "holes"}, "method": {"name": "Boltzmann equation at a constant relaxation time, on HSE06's bands with spin–orbit coupling, as our own script fitted them to its levels and r²SCAN's", "program": "The DFT code and BoltzTraP2 26.3.1", "known_error": "In our only tests with gaps over 1 eV in r²SCAN, on three oxides and TiCoSb, whose gaps reach 2.2 eV, it fell short of all 14 measured coefficients, typically by a third. Our checks add no k-points between the lines that a note describes, so a value can occasionally be off by several times what they show, above all where many bands cross near an edge, as in a supercell."}, "notes": ["Each mass is that of one parabolic band with as many holes and the same conductivity or Seebeck coefficient.", "The values without an axis are for grains of all orientations side by side.", "While one sign of carrier conducts, the coefficient depends on how the relaxation time changes with energy, and not on its length. The second set of values has scattering in proportion to the density of states, which in doped crystals missed measurements by more, nearly always falling short, and sometimes had the wrong sign.", "Doping only moves the Fermi level in the static crystal's bands, which is crude at 10²¹ per cm³. Phonon drag and polarons are left out, and whether the crystal can be so doped or so heated isn't calculated.", "The remaining notes are on the crystal's structure and ground state.", "The gap in r²SCAN+rVV10 is typically 20 to 30% too narrow, by our tests."], "structure": {"cell": {"a": 6.26, "b": 10.628, "c": 10.673}, "sites": [["Ga", "8l", 0.0017, 0.2622, 0], ["Sn", "4a", 0, 0, 0.25], ["Se", "8k", 0.25, 0.25, 0.1736], ["Se", "8l", 0.2325, 0.9227, 0]], "relaxed_in": "r²SCAN+rVV10", "starting_structure": "a calculated one from the Alexandria database"}, "values": {"net_doping_per_cm3": [1e+18, 1e+19, 1e+20, 1e+21], "seebeck_coefficient_microvolt_per_K": {"300 K": [444, 251, 100, 32], "600 K": [556, 360, 185, 59], "900 K": [624, 427, 239, 83]}, "seebeck_coefficient_with_scattering_by_density_of_states_microvolt_per_K": {"300 K": [398, 204, 40, 12], "600 K": [478, 282, 99, 14], "900 K": [538, 340, 151, 21]}, "seebeck_coefficient_by_axis_microvolt_per_K": {"a": {"300 K": [481, 285, 121, 44], "600 K": [589, 392, 209, 86], "900 K": [659, 462, 272, 122]}, "b": {"300 K": [425, 231, 76, 17], "600 K": [522, 326, 150, 48], "900 K": [590, 393, 208, 78]}, "c": {"300 K": [455, 261, 110, 34], "600 K": [570, 374, 197, 57], "900 K": [634, 437, 247, 77]}}, "conductivity_over_relaxation_time_1e18_per_ohm_m_s": {"300 K": [0.065, 0.64, 5.7, 35], "600 K": [0.055, 0.55, 5.0, 32], "900 K": [0.045, 0.45, 4.2, 28]}, "conductivity_over_relaxation_time_by_axis_1e18_per_ohm_m_s": {"a": {"300 K": [0.011, 0.11, 1.4, 10], "600 K": [0.012, 0.12, 1.3, 10], "900 K": [0.012, 0.12, 1.2, 9.9]}, "b": {"300 K": [0.077, 0.74, 5.4, 18], "600 K": [0.053, 0.52, 4.2, 17], "900 K": [0.037, 0.36, 3.2, 16]}, "c": {"300 K": [0.11, 1.1, 10, 76], "600 K": [0.1, 0.99, 9.6, 68], "900 K": [0.086, 0.86, 8.3, 58]}}, "undoped_seebeck_coefficient_microvolt_per_K": {"900 K": 56}, "undoped_seebeck_coefficient_with_scattering_by_density_of_states_microvolt_per_K": {"900 K": 545}, "undoped_seebeck_coefficient_by_axis_microvolt_per_K": {"a": {"900 K": -686}, "b": {"900 K": 262}, "c": {"900 K": 216}}, "undoped_conductivity_over_relaxation_time_1e18_per_ohm_m_s": {"900 K": 4.5e-05}, "undoped_conductivity_over_relaxation_time_by_axis_1e18_per_ohm_m_s": {"a": {"900 K": 2.6e-05}, "b": {"900 K": 3.2e-05}, "c": {"900 K": 7.8e-05}}, "undoped_carriers_of_each_sign_per_cm3": {"900 K": 540000000000000.0}, "fermi_level_below_the_valence_band_top_eV": {"300 K": [-0.07, -0.01, 0.1, 0.3], "600 K": [-0.2, -0.08, 0.06, 0.29], "900 K": [-0.37, -0.19, 0.0, 0.27]}, "conductivity_mass_in_electron_masses": {"300 K": [0.44, 0.44, 0.49, 0.81], "600 K": [0.51, 0.52, 0.56, 0.88], "900 K": [0.63, 0.63, 0.67, 1.0]}, "seebeck_mass_in_electron_masses": {"300 K": [0.68, 0.68, 0.77, 1.1], "600 K": [0.81, 0.82, 0.9, 0.99], "900 K": [0.92, 0.93, 0.96, 0.96]}, "highest_power_factor_over_relaxation_time_1e10_W_per_m_K2_s": {"300 K": 7.3, "600 K": 20, "900 K": 29}, "doping_at_that_power_factor_per_cm3": {"300 K": 3e+20, "600 K": 3e+20, "900 K": 3e+20}, "seebeck_coefficient_at_that_power_factor_microvolt_per_K": {"300 K": 67, "600 K": 125, "900 K": 160}, "with_a_coefficient_of_at_least_100_microvolt_per_K": {"highest_power_factor_over_relaxation_time_1e10_W_per_m_K2_s": {"300 K": 5.7}, "doping_at_that_power_factor_per_cm3": {"300 K": 1e+20}, "seebeck_coefficient_at_that_power_factor_microvolt_per_K": {"300 K": 102}}, "gap_of_these_bands_eV": 1.98}, "ground_state": {"method": "r²SCAN+rVV10", "program": "dft", "energy_above_hull_meV_per_atom": 38, "magnetic_order": "none"}, "notes_on_the_results": {"notes": ["The bands are r²SCAN's, corrected by a fit to HSE06's own levels at 37 k-points. Near the edges the fit misses a point that is left out of it by about 5 meV, on average.", "The bands have a gap of 1.98 eV, against a gap of 1.61 eV in r²SCAN with spin–orbit coupling.", "Within 0.3 eV of their top, the valence bands have maxima at the zone-boundary point k = (0, 1, 0) (one valley). Here k is in the reciprocal axes of the conventional cell. Valleys with a barrier of under 15 meV between them count as one. Where two bands cross, the interpolation can make the crossing look like a valley.", "The sums count the calculated bands' states within 1.2 eV of the band edges, with BoltzTraP2's limit on the Fermi function's argument (fd._FD_XMAX) set to 60. For the second set, our script finds the mean squared velocity at each energy in bins of 0.005 meV, on up to eight randomly shifted k-meshes.", "BoltzTraP2 interpolated the bands from 808 k-points that symmetry leaves distinct, and misses further points near the edges by about 1 meV. The crystal's lattice planes lie up to 10.7 Å apart, so each k-point near a band edge was put on a line of 12 across the zone, at right angles to those planes. As a check, the sums were repeated with lines of half as many, and with a Fourier series that is smoother from one line to the next, each time with other random shifts. That changes the given tables of Seebeck coefficients and conductivities by 3% or less, with a coefficient's size taken as at least 86 μV/K and at most 500.", "The undoped values hang on the gap, and the coefficient above all on the assumption that electrons and holes have the same relaxation time. At 900 K they hold only for a perfect crystal, since a real one's defects can outnumber so few carriers. At 300 and 600 K so few carriers cross the gap that they aren't given.", "The highest power factor is sought among the dopings of 10¹⁷ to 10²¹ per cm³ that give the coefficient the carriers' own sign, and leave the Fermi level within 0.5 eV of the gap. At 300 K its coefficient is under 100 μV/K in size, so the carriers' own conduction of heat would leave a poor thermoelectric."]}, "run_times": {"this_property": ["r²SCAN single point, 2 runs (14 atoms): 9 s (32 k-points) and 16 s (108 k-points) on 4 vCPUs (AMD EPYC).", "r²SCAN single point with band energies (14 atoms, 32 k-points, bands at 55 k-points): 11 s on 16 vCPUs (AMD EPYC).", "r²SCAN single point with band energies (14 atoms, 32 k-points, bands at 32 k-points): 31 s on 4 vCPUs (AMD EPYC).", "r²SCAN+SOC single point with band energies, 9 runs (14 atoms, 32 k-points): from 14 s (bands at 26 k-points) to 63 s (bands at 56 k-points) on 16 vCPUs, summing to 5.5 min.", "Gaussian-process model of a hybrid's correction to the bands, 3 runs: 1 to 2 s each on 4 vCPUs (AMD EPYC), summing to 5 s.", "HSE06+SOC single point with band energies, 5 runs (14 atoms, 16 k-points, bands at 6 k-points, light settings): 86 s to 2.2 min each on 32 vCPUs (Intel Xeon), summing to 8.6 min.", "r²SCAN+SOC single point with band energies, 6 runs (14 atoms, 32 k-points): from 57 s (bands at 73 k-points) to 2.1 min (bands at 74 k-points) on 16 vCPUs (Intel Xeon), summing to 10 min.", "BoltzTraP2, band interpolation and Boltzmann transport, 3 runs (14 atoms, 12 bands): from 10 s (740 irreducible k-points) to 13 s (808 irreducible k-points) on 4 vCPUs (AMD EPYC), summing to 33 s.", "BoltzTraP2, band interpolation and search for valleys (14 atoms, 12 bands, 374 irreducible k-points): 2 s on 4 vCPUs (AMD EPYC).", "Together these used 8.9 vCPU-hours."]}}